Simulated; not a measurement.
{"series": "recombinative desorption, as the site's atoms change (reaction: H* + H* → H₂(g); crystal: Si; face: (001)-2×1; cover of the other sites: none; site: facing atoms of two dimer rows)", "what_changes": "the site's atoms", "about": "These values are gathered from the members' own records, and the series may have further members that aren't given here. A pair of members is compared in the methods that have both. The methods disagree on it if two put it in opposite orders, each by more than any stated margin, and it's otherwise too close to tell if one is within that margin. Signs are counted likewise. A percentage is null where the mean size is within the margin. Agreement between methods doesn't show that they're right.", "quantities": [{"quantity": "the barrier from the lowest earlier minimum on the surface to the saddle, in eV", "methods_and_checks": ["Plane-wave PAW DFT on slabs in the DFT code, with no zero-point terms. A learned potential proposed the structures, r²SCAN+rVV10 converged them, and any other method is a single point on those. This sort of step missed our check against measurements. Against 6 measured barriers to the desorption of H₂ from Si, Ge and diamond, and of HCl and HBr from Ge, with zero-point terms added and the lowest of our mechanisms for each, r²SCAN+rVV10 was off by 0.33 eV on average (15% of their mean size), and too high in 4. On the same structures the error was 0.34 eV (15%) in HSE06-D3(BJ), 0.43 eV (19%) in rev-vdW-DF2, 0.49 eV (21%) in RPBE. Of 8 differences over 0.3 eV between those cases, r²SCAN+rVV10 had the right sign in 8, and was off by 0.63 eV (39%) on average. Most of the references rest on desorption peaks with an assumed prefactor, and are uncertain by about 15%. The largest misses, on diamond, are each for one mechanism. RPBE has no dispersion term, so can put a state that dispersion binds, as it does a large adsorbed molecule, far too high. The methods' agreement is therefore also counted without it."], "members": [{"member": "at facing atoms of two dimer rows (Ge–H and Ge–H)", "note": "Its own record lists a doubt. In one of its states a bare dimer is flat, and the methods disagree on what that costs.", "r²SCAN+rVV10": 1.97, "HSE06-D3(BJ)": 2.03, "rev-vdW-DF2": 1.64, "RPBE": 1.72}, {"member": "at facing atoms of two dimer rows (Si–H and Ge–H)", "note": "Its own record lists a doubt. In one of its states a bare dimer is flat, and the methods disagree on what that costs.", "r²SCAN+rVV10": 2.26, "HSE06-D3(BJ)": 2.28, "rev-vdW-DF2": 1.95, "RPBE": 2.03}, {"member": "at facing atoms of two dimer rows (Si–H and Si–H)", "note": "Its own record lists a doubt. In one of its states a bare dimer is flat, and the methods disagree on what that costs.", "r²SCAN+rVV10": 2.55, "HSE06-D3(BJ)": 2.54, "rev-vdW-DF2": 2.27, "RPBE": 2.35}], "agreement": {"margin": 0.03, "all methods but RPBE": {"on_each_member's_sign": {"agree": 3, "disagree": 0}, "on_each_pair's_order": {"agree": 3, "disagree": 0}}, "all methods": {"on_each_member's_sign": {"agree": 3, "disagree": 0}, "on_each_pair's_order": {"agree": 3, "disagree": 0}}, "HSE06-D3(BJ) against r²SCAN+rVV10": {"on_each_member's_sign": {"agree": 3, "disagree": 0}, "on_each_pair's_order": {"agree": 3, "disagree": 0}, "mean_difference": 0.0233, "mean_absolute_difference_as_percent_of_the_mean_size": 1.3, "mean_absolute_difference_in_changes_between_members_as_percent_of_their_mean_size": 12.1}, "rev-vdW-DF2 against r²SCAN+rVV10": {"on_each_member's_sign": {"agree": 3, "disagree": 0}, "on_each_pair's_order": {"agree": 3, "disagree": 0}, "mean_difference": -0.307, "mean_absolute_difference_as_percent_of_the_mean_size": 13.6, "mean_absolute_difference_in_changes_between_members_as_percent_of_their_mean_size": 8.6}, "RPBE against r²SCAN+rVV10": {"on_each_member's_sign": {"agree": 3, "disagree": 0}, "on_each_pair's_order": {"agree": 3, "disagree": 0}, "mean_difference": -0.227, "mean_absolute_difference_as_percent_of_the_mean_size": 10.0, "mean_absolute_difference_in_changes_between_members_as_percent_of_their_mean_size": 8.6}}}, {"quantity": "the largest rise on the whole way from the reactants to the products, any desorption included, in eV", "methods_and_checks": ["Plane-wave PAW DFT on slabs in the DFT code, with no zero-point terms. A learned potential proposed the structures, r²SCAN+rVV10 converged them, and any other method is a single point on those. This sort of step missed our check against measurements. Against 6 measured barriers to the desorption of H₂ from Si, Ge and diamond, and of HCl and HBr from Ge, with zero-point terms added and the lowest of our mechanisms for each, r²SCAN+rVV10 was off by 0.33 eV on average (15% of their mean size), and too high in 4. On the same structures the error was 0.34 eV (15%) in HSE06-D3(BJ), 0.43 eV (19%) in rev-vdW-DF2, 0.49 eV (21%) in RPBE. Of 8 differences over 0.3 eV between those cases, r²SCAN+rVV10 had the right sign in 8, and was off by 0.63 eV (39%) on average. Most of the references rest on desorption peaks with an assumed prefactor, and are uncertain by about 15%. The largest misses, on diamond, are each for one mechanism. RPBE has no dispersion term, so can put a state that dispersion binds, as it does a large adsorbed molecule, far too high. The methods' agreement is therefore also counted without it."], "members": [{"member": "at facing atoms of two dimer rows (Ge–H and Ge–H)", "note": "Its own record lists a doubt. In one of its states a bare dimer is flat, and the methods disagree on what that costs.", "r²SCAN+rVV10": 1.97, "HSE06-D3(BJ)": 2.03, "rev-vdW-DF2": 1.64, "RPBE": 1.72}, {"member": "at facing atoms of two dimer rows (Si–H and Ge–H)", "note": "Its own record lists a doubt. In one of its states a bare dimer is flat, and the methods disagree on what that costs.", "r²SCAN+rVV10": 2.26, "HSE06-D3(BJ)": 2.28, "rev-vdW-DF2": 1.95, "RPBE": 2.03}, {"member": "at facing atoms of two dimer rows (Si–H and Si–H)", "note": "Its own record lists a doubt. In one of its states a bare dimer is flat, and the methods disagree on what that costs.", "r²SCAN+rVV10": 2.55, "HSE06-D3(BJ)": 2.54, "rev-vdW-DF2": 2.27, "RPBE": 2.35}], "agreement": {"margin": 0.03, "all methods but RPBE": {"on_each_member's_sign": {"agree": 3, "disagree": 0}, "on_each_pair's_order": {"agree": 3, "disagree": 0}}, "all methods": {"on_each_member's_sign": {"agree": 3, "disagree": 0}, "on_each_pair's_order": {"agree": 3, "disagree": 0}}, "HSE06-D3(BJ) against r²SCAN+rVV10": {"on_each_member's_sign": {"agree": 3, "disagree": 0}, "on_each_pair's_order": {"agree": 3, "disagree": 0}, "mean_difference": 0.0233, "mean_absolute_difference_as_percent_of_the_mean_size": 1.3, "mean_absolute_difference_in_changes_between_members_as_percent_of_their_mean_size": 12.1}, "rev-vdW-DF2 against r²SCAN+rVV10": {"on_each_member's_sign": {"agree": 3, "disagree": 0}, "on_each_pair's_order": {"agree": 3, "disagree": 0}, "mean_difference": -0.307, "mean_absolute_difference_as_percent_of_the_mean_size": 13.6, "mean_absolute_difference_in_changes_between_members_as_percent_of_their_mean_size": 8.6}, "RPBE against r²SCAN+rVV10": {"on_each_member's_sign": {"agree": 3, "disagree": 0}, "on_each_pair's_order": {"agree": 3, "disagree": 0}, "mean_difference": -0.227, "mean_absolute_difference_as_percent_of_the_mean_size": 10.0, "mean_absolute_difference_in_changes_between_members_as_percent_of_their_mean_size": 8.6}}}, {"quantity": "the reaction energy, in eV", "methods_and_checks": ["Plane-wave PAW DFT on slabs in the DFT code, with no zero-point terms. A learned potential proposed the structures, r²SCAN+rVV10 converged them, and any other method is a single point on those. This sort of step missed our check against measurements. Against 6 measured barriers to the desorption of H₂ from Si, Ge and diamond, and of HCl and HBr from Ge, with zero-point terms added and the lowest of our mechanisms for each, r²SCAN+rVV10 was off by 0.33 eV on average (15% of their mean size), and too high in 4. On the same structures the error was 0.34 eV (15%) in HSE06-D3(BJ), 0.43 eV (19%) in rev-vdW-DF2, 0.49 eV (21%) in RPBE. Of 8 differences over 0.3 eV between those cases, r²SCAN+rVV10 had the right sign in 8, and was off by 0.63 eV (39%) on average. Most of the references rest on desorption peaks with an assumed prefactor, and are uncertain by about 15%. The largest misses, on diamond, are each for one mechanism. RPBE has no dispersion term, so can put a state that dispersion binds, as it does a large adsorbed molecule, far too high. The methods' agreement is therefore also counted without it."], "members": [{"member": "at facing atoms of two dimer rows (Ge–H and Ge–H)", "note": "Its own record lists a doubt. In one of its states a bare dimer is flat, and the methods disagree on what that costs.", "r²SCAN+rVV10": 1.16, "HSE06-D3(BJ)": 1.07, "rev-vdW-DF2": 0.6, "RPBE": 0.44}, {"member": "at facing atoms of two dimer rows (Si–H and Ge–H)", "note": "Its own record lists a doubt. In one of its states a bare dimer is flat, and the methods disagree on what that costs.", "r²SCAN+rVV10": 1.48, "HSE06-D3(BJ)": 1.37, "rev-vdW-DF2": 0.94, "RPBE": 0.79}, {"member": "at facing atoms of two dimer rows (Si–H and Si–H)", "note": "Its own record lists a doubt. In one of its states a bare dimer is flat, and the methods disagree on what that costs.", "r²SCAN+rVV10": 1.91, "HSE06-D3(BJ)": 1.79, "rev-vdW-DF2": 1.43, "RPBE": 1.29}], "agreement": {"margin": 0.03, "all methods but RPBE": {"on_each_member's_sign": {"agree": 3, "disagree": 0}, "on_each_pair's_order": {"agree": 3, "disagree": 0}}, "all methods": {"on_each_member's_sign": {"agree": 3, "disagree": 0}, "on_each_pair's_order": {"agree": 3, "disagree": 0}}, "HSE06-D3(BJ) against r²SCAN+rVV10": {"on_each_member's_sign": {"agree": 3, "disagree": 0}, "on_each_pair's_order": {"agree": 3, "disagree": 0}, "mean_difference": -0.107, "mean_absolute_difference_as_percent_of_the_mean_size": 7.0, "mean_absolute_difference_in_changes_between_members_as_percent_of_their_mean_size": 4.0}, "rev-vdW-DF2 against r²SCAN+rVV10": {"on_each_member's_sign": {"agree": 3, "disagree": 0}, "on_each_pair's_order": {"agree": 3, "disagree": 0}, "mean_difference": -0.527, "mean_absolute_difference_as_percent_of_the_mean_size": 34.7, "mean_absolute_difference_in_changes_between_members_as_percent_of_their_mean_size": 10.7}, "RPBE against r²SCAN+rVV10": {"on_each_member's_sign": {"agree": 3, "disagree": 0}, "on_each_pair's_order": {"agree": 3, "disagree": 0}, "mean_difference": -0.677, "mean_absolute_difference_as_percent_of_the_mean_size": 44.6, "mean_absolute_difference_in_changes_between_members_as_percent_of_their_mean_size": 13.3}}}]}